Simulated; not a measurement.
{"formula": "Sc3Co", "space_group": "Pnma", "property": "Bader charges", "method": {"name": "r²SCAN, with Bader's analysis of the density", "program": "our DFT code", "known_error": "In our tests on over 100 crystals, our DFT code's and VASP's mean charges of an element differed by 0.01 e in the median, and by about 0.3 e at most, in perchlorates, where our DFT code's match a calculation with all the electrons."}, "notes": ["A Bader charge is not an oxidation state: in a salt it's usually smaller, and in an alloy it also counts how the atoms share the space.", "Our own script averages the atoms' charges, and gives any maximum of the density on a bond between two like atoms of a non-metal or metalloid to those atoms.", "Electrons between the atoms, as in an electride, count as an atom's unless the density has a maximum there.", "The remaining notes are on the crystal's structure and ground state.", "A crystal with this formula and space group has been made, but this one began from another, predicted structure, and needn't have the same arrangement of atoms.", "r²SCAN puts the magnetic metals Cr, Fe and Co too low in energy beside many of their compounds, so one that has been made can seem unstable, most of all where that element is among its competing phases."], "caution": "Some of these results are doubtful; see the notes after them.", "structure": {"cell": {"a": 6.386, "b": 8.59, "c": 5.875}, "sites": [["Sc", "4c", 0.0435, 0.25, 0.12], ["Sc", "8d", 0.1757, 0.0628, 0.6786], ["Co", "4c", 0.3966, 0.25, 0.9689]], "relaxed_in": "r²SCAN", "starting_structure": "a calculated one from the Alexandria database"}, "values": {"mean_charges_e": {"Sc": null, "Co": -2.99}, "mean_basin_volumes_Å3": {"Sc": 14.9, "Co": 32.4}, "electrons_outside_the_atoms_per_formula_unit": null}, "ground_state": {"method": "r²SCAN", "program": "our DFT code", "energy_above_hull_meV_per_atom": 19, "magnetic_order": "none"}, "notes_on_the_results": {"notes": ["The density has maxima away from the nuclei, whose 0.41 electrons per formula unit belong to no atom.", "Some are so faint that a small change of the density could remove them. Sc has +1.13 e with them and about +1.00 without, so its charge is not settled.", "The basins leave out 4% of the cell, where the density is under 0.001 electrons per bohr³ or belongs to no atom."]}, "run_times": {"this_property": ["Our DFT code, r²SCAN single point with Bader charges (16 atoms, 280 k-points): 33 s on 16 vCPUs (Intel Xeon)."]}}